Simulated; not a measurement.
{"formula": "Zr6RhZn", "space_group": "R-3", "property": "optical response and colour of a metal", "method": {"name": "r²SCAN", "program": "dft", "known_error": "In our tests on 21 metals, its reflectance near 633 nm missed the measured one by 4 percentage points in the median, but by 19 to 28 in copper, TiN and AuAl₂, and in an earlier test by 38 in VN."}, "notes": ["The spectrum is that of independent particles, without local fields or spin–orbit coupling. The free electrons' damping isn't calculated, but taken as 0.1 eV. The transitions between bands are smeared by 0.1 eV, and their lifetimes, which would smooth peaks and dips, are left out.", "A reflectance is a flat surface's at normal incidence, and the colour is that of its mirror reflection in daylight. They and ε are means over polarisations. The film is free-standing and has that mean ε, and the sunlight is AM1.5G. The sphere is far smaller than the wavelength, and a value for a range is a mean over photon energy.", "The lowest plasmon is taken as the first energy at which ε₁ rises through zero with an ε₂ under 2, or under 5 if that zero is sharp. The strongest peak of energy loss can lie far higher. Over 8 eV ε₁ often grazes zero, so the plasmon can be many eV wide, and another zero could have counted. Its energy hasn't been tested against measurement."], "structure": {"cell": {"a": 7.994, "c": 8.885}, "sites": [["Zr", "18f", 0.0085, 0.2412, 0.2348], ["Rh", "3a", 0, 0, 0], ["Zn", "3b", 0, 0, 0.5]], "relaxed_in": "r²SCAN", "starting_structure": "a calculated one from the Alexandria database"}, "values": {"unscreened_plasma_energy_of_free_electrons_eV": 3.25, "polarisation_of_plasmon_and_onset": "none, as they are those of the mean ε", "lowest_plasmon_eV": 15.71, "interband_onset_eV": null, "reflectance_percent": {"450 nm": 57, "550 nm": 64, "633 nm": 67, "650 nm": 67}, "permittivity_at_633_nm": {"ε1": -11, "ε2": 29}, "interband_ε2": {"0.5 eV": 94, "0.75 eV": 71, "1 eV": 48, "1.25 eV": 42, "1.5 eV": 37, "2 eV": 27, "3 eV": 13, "5 eV": 8.5}, "plasmonic_quality_−ε1/ε2_at_633_nm": 0.39, "colour_CIELAB": {"L*": 84, "a*": 0, "b*": 6, "C*": 6}, "sunlight_absorbed_by_an_opaque_piece_percent": 35, "daylight_through_a_10_nm_film_percent": 19, "width_of_hyperbolic_range_eV": 0.0, "absorption_of_a_small_sphere_in_water_um2_per_um3": {"400 to 700 nm": 15, "700 to 1350 nm": 3.6}, "mean_interband_ε2_from_800_to_2500_nm": 56}, "ground_state": {"method": "r²SCAN", "program": "dft", "energy_above_hull_meV_per_atom": 84, "magnetic_order": "none"}, "notes_on_the_results": {"notes": ["The free electrons' plasma energy is 3.25 eV (3.3 across c and 3.2 along c). With the transitions between bands, the lowest plasmon lies at 15.71 eV, where the mean ε₁ rises through zero and ε₂, with the free electrons' part, is 0.69.", "The mean ε₂ of the transitions between bands is already over 1 at 0.3 eV, the lowest energy that is looked at, so no onset is given. A clear window, in which it stays under 1 just above the plasmon, is looked for only where the plasmon lies under 5 eV.", "At 633 nm, depending on the polarisation, it reflects 66% across c and 69% along c, a contrast of 3 points.", "The absorption of a small sphere of it in water has no strong, clear peak between 0.5 and 5 eV, but rises to 61 μm² per μm³ by 5 eV. The sphere's plasmon needs ε₁ near −3.5 and a small ε₂.", "From 1.03 eV to 1.45 eV, ε₁ is negative for one polarisation and positive for another. But to count as hyperbolic it has to be larger in size than ε₂ in both, and no such range is 0.05 eV wide. Within that stretch it comes nearest at 1.28 eV, where ε is −7.9 + 42i across c and 4.7 + 43i along c."]}, "run_times": {"this_property": ["r²SCAN single point with independent-particle optics (8 atoms, 432 k-points, 135 bands, k·p interpolation between the k-points): 1.7 min on 4 vCPUs (AMD EPYC)."]}}